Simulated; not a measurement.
{"formula": "Co2Ni5Pt2", "space_group": "C2/m", "property": "plasma frequency and Fermi velocity", "method": {"name": "r²SCAN", "program": "The DFT code and BoltzTraP2 26.3.1", "known_error": "In our tests on 28 metals, its plasma frequencies missed the measured ones by 13% in the median and were mostly too high, most of all in the magnets Fe and FeSn, at 1.7 and 2.6 times the measured."}, "notes": ["BoltzTraP2 interpolated the bands from 4361 irreducible k-points. The sums over the Fermi surface are at 300 K, without spin–orbit coupling. The plasma frequency is Drude's, unscreened. All electrons are taken to have one mean free path λ, which isn't calculated. Correlations that make electrons heavier are left out.", "These are the figures of the magnetic order that is given, and can change much with that order.", "The remaining notes are on the crystal's structure and ground state.", "r²SCAN puts the magnetic metals Cr, Fe and Co too low in energy beside many of their compounds, so one that has been made can seem unstable, most of all where that element is among its competing phases.", "r²SCAN can give a metal moments that are too large, or that the real one lacks, and can choose the wrong order."], "values": {"plasma_frequency_eV": 5.23, "rms_fermi_velocity_1e5_m_per_s": 3.62, "resistivity_times_mean_free_path_1e-16_ohm_m2": 9.01, "lowest_plasma_frequency_eV": 4.95, "highest_plasma_frequency_eV": 5.75, "resistivity_times_mean_free_path_along_best_axis_1e-16_ohm_m2": 7.81, "resistivity_times_mean_free_path_along_worst_axis_1e-16_ohm_m2": 10.3, "spin_polarisation_of_current_percent": 50}, "structure": {"cell": {"a": 10.785, "b": 3.631, "c": 5.723, "beta": 108.55}, "sites": [["Co", "4i", 0.1166, 0, 0.6753], ["Ni", "2a", 0, 0, 0], ["Ni", "4i", 0.2259, 0, 0.3313], ["Ni", "4i", 0.328, 0, -0.0006], ["Pt", "4i", 0.4433, 0, 0.6728]], "relaxed_in": "r²SCAN", "starting_structure": "a calculated one from the Alexandria database"}, "ground_state": {"method": "r²SCAN", "program": "dft", "energy_above_hull_meV_per_atom": 33, "magnetic_order": "ferromagnetic"}, "notes_on_the_results": {"notes": ["The plasma frequency is 5.75 eV at 8° from the normal to the bc plane and 4.95 across that direction, with a root mean square of 5.23.", "The resistivity times λ is 7.81 × 10⁻¹⁶ Ω m² at 14° from the normal to the bc plane, 9.26 at 14° from c and 10.3 along b, with a harmonic mean of 9.01.", "The mean plasma frequency is 4.53 eV for the majority spin and 2.62 eV for the minority spin, which add in squares. In these sums the two spins have 0.12 and 0.82 states per eV and atom, with root-mean-square velocities of 8.62 and 1.95 × 10⁵ m/s. With one relaxation time, the current's spin polarisation is 50%, in favour of the majority spin."]}, "run_times": {"this_property": ["r²SCAN single point with band energies, 21 runs (9 atoms, 972 k-points, spin-polarised): from 32 s (bands at 221 k-points) to 51 s (bands at 397 k-points) on 16 vCPUs (AMD EPYC), summing to 15 min.", "BoltzTraP2, band interpolation and Boltzmann transport, 3 runs (9 atoms): from 26 s (17 bands, 221 irreducible k-points) to 44 s (18 bands, 1,513 irreducible k-points) on 4 vCPUs (AMD EPYC), summing to 99 s.", "BoltzTraP2, band interpolation and Boltzmann transport (9 atoms, 19 bands, 4,361 irreducible k-points): 69 s on 32 vCPUs (AMD EPYC).", "Together these used 4.7 vCPU-hours."]}}